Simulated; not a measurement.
{"formula": "Rb3Hg2ZnF9", "space_group": "P-3m1", "property": "band gap", "method": {"name": "HSE06, without phonons or spin–orbit coupling, but for the values that name the coupling", "program": "dft", "known_error": "In our tests on 31 oxides and halides of Zn, Cd, Ga, In, Ge, Sn or Sb, HSE06's gap was nearly always narrower than the measured one, by 0.55 eV on average."}, "notes": ["HSE06's band edges were sought on its k-mesh, at points where the ground state's bands lie at or near their edges, and where its own levels pointed to a narrower gap. So a place that symmetry doesn't fix is usually taken from those bands, and is only rough.", "The change that spin–orbit coupling makes to the gap is from HSE06 made self-consistent with it.", "Coordinates of k are in the reciprocal axes of the conventional cell."], "structure": {"cell": {"a": 6.191, "c": 7.609}, "sites": [["Rb", "1a", 0, 0, 0], ["Rb", "2d", "1/3", "2/3", 0.3301], ["Hg", "2d", "1/3", "2/3", 0.8154], ["Zn", "1b", 0, 0, 0.5], ["F", "3e", 0.5, 0, 0], ["F", "6i", 0.1546, 0.8454, 0.6523]], "relaxed_in": "r²SCAN", "starting_structure": "a calculated one from the Alexandria database"}, "values": {"band_gap_eV": 3.17, "gap_type": "indirect", "valence_top_at": "M", "conduction_bottom_at": "Γ", "least_direct_gap_eV": 3.56, "least_direct_gap_at": "near k = (0.06, 0, 0.13)", "band_gap_with_spin_orbit_eV": 3.08, "least_direct_gap_with_spin_orbit_eV": 3.46}, "ground_state": {"method": "r²SCAN", "program": "dft", "energy_above_hull_meV_per_atom": 5, "band_gap_eV": 1.82, "band_gap_with_spin_orbit_eV": 1.74, "magnetic_order": "none"}, "run_times": {"this_property": ["HSE06 single point with band energies, 2 runs (15 atoms, bands at 2 k-points): 10 s (18 k-points) and 26 s (36 k-points) on 16 vCPUs (Intel Xeon).", "HSE06+SOC single point with band energies (15 atoms, 18 k-points, bands at 2 k-points): 85 s on 16 vCPUs (Intel Xeon).", "Together these used 32 vCPU-minutes."]}}